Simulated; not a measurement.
{"material": "amorphous SiO₂/largely crystalline HfO₂ with an oxide layer of 75% Be and 25% Ta", "family": "dipole layers between amorphous silica and largely crystalline hafnia", "design": {"dopant": "Be", "codopant": "Ta", "share": 25}, "added_cations_1e14_per_cm2": {"Be": 5.44, "Ta": 1.81}, "method": "Learned potentials made this structure. NEP89 quenched the two films, and PET-MAD relaxed them, and then, with every mass set to 25 u, melted the middle of the stack at 5000 K, held it at 3200 K for 4.5 ps, cooled it to 1400 K in 9 ps and then to 100 K, and relaxed it. r²SCAN at 500 eV (PAW, Γ point, dipole correction) then relaxed it for up to 12 steps, towards 0.12 eV/Å. Atoms tagged 0 stayed where the potentials put them, and those tagged 2 moved as one body. The undoped stacks' and crystalline oxides' values were calculated beforehand in the DFT code, with the same PAW files. A threshold shift is the vacuum step of a blank, which is the same stack with a layer of HfO₂, less this stack's.", "check_against_measurements": "This method missed its check: for six elements, differences between mean shifts were 0.32 V off, where 0.25 was allowed and predicting no change gives 0.44. That supports a large change's direction, and not its size. The other quantities are unchecked. No measured shift was compared for Be.", "limits": "There is no silicon channel, gate metal or fixed charge, and the layer was put at the interface by hand. The potentials have no explicit long-range electrostatics. PET-MAD's energies favour large dipoles more than r²SCAN's do, so it probably exaggerates differences between layers. The slab's free faces can set its gap. The melt's height is fixed by an assumed volume for each oxide, which the added thickness mostly repeats.", "note": "This is one small glass. Its step scatters from glass to glass by 0.6 to 1.2 V, depending on the layer, so only the mean of many is a prediction. A state's shares are as the DFT code divides it among the atoms, and another division would give other shares.", "zero_of_the_shifts": "The blank only adds HfO₂ to HfO₂, which should shift nothing, yet its vacuum step lies 0.26 ± 0.05 V from that of the stack with no layer, for an unknown cause. So the zero of these shifts is unsure by about that much, and those from the blank were mostly more negative than the measured ones.", "threshold_shift_of_all_cells_V": {"mean": 0.172, "standard_error": 0.075, "cells": 128, "mean_from_the_stack_with_no_layer": 0.437}, "r2SCAN": {"vacuum_step_hafnia_less_silica_eV": -2.225, "slab_gap_eV": 3.051, "highest_filled_state_shares": {"O": 0.94, "Si": 0.02, "Hf": 0.0, "Be": 0.04, "Ta": 0.0}, "lowest_empty_state_shares": {"O": 0.35, "Si": 0.0, "Hf": 0.16, "Be": 0.0, "Ta": 0.49}, "threshold_shift_V": 0.603, "largest_force_left_eV_per_angstrom": 1.027, "dopants": {"Be": {"effective_coordination_number": 3.01, "oxygen_bond_angstrom": 1.564, "share_of_its_oxygens_on_Si": 0.87, "share_of_its_oxygens_on_Hf": 0.27}, "Ta": {"effective_coordination_number": 5.78, "oxygen_bond_angstrom": 1.992, "share_of_its_oxygens_on_Si": 0.08, "share_of_its_oxygens_on_Hf": 0.92}}, "Si_O_Si_bridges": 42, "oxygens_on_one_Si": 13, "O_O_bonds": 0}, "structure_from_the_learned_potentials": {"cell_angstrom": [10.5, 10.5, 28.0], "elements": "O Si O Si O O O Si Si Si Si O O O O O O O Si O O O O O O O O Si Si O O O Si Si Si Si O O O O O Si O Si Si O O Si O O O Si Si Si O O Si O O O O O O O O O O Si Si O O Si O O O O Hf O Hf O Hf O O O O O O O Hf O O O O Hf O Hf Hf Hf Hf Hf O O O O O O O O Hf Hf O O O O O O O O Hf Hf O O Hf O Hf O O Hf O Hf O Hf O O Hf O Hf O Hf Hf O Hf O O Be O Be O O Ta Ta O O Be O Be O Be O O O Be O", "tags": "1110001101110111100011001101110100101100111100011110000000010000010000011221121111111212211212212211222212111121112221121222222221121121221211221111111111111111111", "positions_angstrom": [[0.057, 3.596, 11.445], [5.694, 4.174, 13.127], [6.17, 2.962, 9.218], [8.991, 2.382, 6.352], [5.299, 9.043, 7.252], [9.316, 6.219, 5.266], [4.128, 0.918, 12.814], [8.36, 0.889, 11.821], [4.609, 7.704, 7.835], [1.801, 7.39, 12.028], [5.853, 4.361, 9.994], [1.264, 1.204, 12.447], [9.418, 9.768, 7.614], [9.424, 10.245, 11.421], [7.053, 5.417, 9.73], [5.508, 8.92, 11.619], [4.424, 5.008, 9.544], [3.86, 3.095, 8.14], [1.38, 1.75, 6.711], [6.755, 5.609, 5.259], [2.935, 8.042, 11.079], [4.798, 7.708, 9.414], [10.026, 8.776, 5.265], [5.055, 3.831, 6.0], [6.722, 5.423, 13.503], [7.988, 1.591, 10.403], [8.08, 2.36, 7.706], [4.553, 7.786, 11.012], [0.516, 4.835, 10.537], [0.771, 8.633, 12.242], [10.437, 7.407, 7.464], [3.069, 1.816, 10.608], [5.292, 5.45, 5.932], [2.692, 6.386, 6.283], [2.581, 0.824, 9.441], [8.342, 5.941, 8.892], [4.756, 7.311, 14.433], [9.726, 5.434, 9.659], [0.071, 2.704, 6.625], [8.96, 0.892, 5.648], [1.819, 4.402, 9.623], [2.819, 1.721, 12.246], [1.065, 6.081, 11.467], [0.338, 9.57, 10.975], [9.948, 10.167, 6.116], [8.339, 5.241, 7.451], [8.464, 3.611, 5.433], [7.234, 1.773, 8.964], [6.991, 0.351, 12.606], [0.068, 8.35, 16.792], [5.768, 3.938, 11.541], [4.161, 2.634, 6.618], [5.199, 0.071, 7.766], [8.218, 5.172, 5.832], [0.951, 0.298, 6.113], [2.693, 2.35, 5.946], [10.4, 7.28, 5.833], [2.547, 5.174, 7.377], [3.906, 0.121, 8.745], [10.353, 8.506, 9.845], [8.208, 7.57, 8.733], [5.4, 6.366, 7.299], [3.919, 6.022, 5.249], [6.625, 0.3, 8.474], [1.715, 1.569, 8.275], [1.505, 10.323, 10.143], [4.995, 1.237, 6.64], [9.597, 8.398, 8.464], [3.162, 4.442, 8.704], [3.12, 7.67, 7.177], [1.366, 6.71, 5.432], [6.295, 6.871, 14.14], [2.904, 3.328, 15.64], [1.892, 9.765, 22.746], [1.893, 6.268, 22.751], [9.766, 6.274, 14.717], [6.921, 2.742, 17.083], [1.891, 2.765, 22.747], [9.353, 1.247, 15.003], [0.126, 6.318, 19.08], [4.172, 1.217, 18.578], [2.552, 8.915, 18.294], [2.973, 2.982, 18.422], [5.56, 6.217, 19.117], [5.813, 4.596, 17.2], [4.297, 4.518, 20.737], [8.352, 4.935, 17.012], [9.547, 4.523, 20.736], [3.043, 8.016, 22.322], [5.224, 9.855, 19.039], [0.2, 2.691, 19.028], [9.551, 8.015, 20.738], [5.947, 2.705, 13.737], [3.04, 1.016, 22.319], [6.818, 1.018, 20.934], [4.11, 7.794, 18.674], [0.457, 9.766, 21.217], [5.708, 6.267, 21.221], [6.752, 9.814, 17.615], [9.546, 8.058, 18.62], [9.544, 1.022, 20.734], [1.572, 4.518, 20.932], [9.584, 9.77, 22.685], [9.582, 2.77, 22.687], [0.185, 9.81, 19.027], [9.585, 6.267, 22.693], [2.541, 8.903, 15.51], [2.555, 7.016, 13.457], [1.61, 2.628, 16.797], [9.624, 4.552, 18.642], [6.822, 4.519, 20.931], [3.167, 6.127, 18.223], [2.671, 0.781, 17.244], [8.118, 0.76, 16.813], [4.294, 1.017, 20.737], [7.144, 6.267, 22.75], [4.334, 9.768, 22.695], [7.083, 6.665, 15.576], [9.591, 4.445, 15.43], [8.289, 1.018, 22.319], [5.636, 1.082, 17.134], [4.334, 6.265, 22.69], [8.294, 8.017, 22.321], [1.577, 8.017, 20.931], [3.04, 4.515, 22.321], [7.141, 2.769, 22.748], [6.824, 8.016, 20.933], [5.704, 2.768, 21.221], [7.143, 9.766, 22.748], [9.468, 0.987, 18.563], [2.758, 3.177, 12.899], [5.705, 9.766, 21.222], [8.135, 2.921, 15.455], [0.214, 2.757, 15.057], [0.454, 2.768, 21.218], [8.236, 2.769, 18.531], [8.292, 4.518, 22.32], [1.568, 1.017, 20.93], [4.231, 4.524, 18.613], [0.456, 6.268, 21.221], [5.474, 2.759, 19.06], [8.906, 7.994, 15.144], [4.299, 8.023, 20.74], [4.331, 2.767, 22.689], [0.206, 2.319, 12.251], [0.22, 0.809, 16.757], [3.27, 7.909, 14.536], [5.638, 7.984, 17.334], [4.332, 4.794, 13.83], [1.559, 9.602, 16.894], [6.847, 6.319, 17.494], [4.766, 6.473, 11.923], [0.344, 4.353, 17.015], [5.552, 1.381, 13.021], [8.099, 8.234, 17.056], [3.975, 6.21, 13.212], [8.109, 9.869, 19.013], [3.259, 3.697, 14.186], [9.197, 1.788, 12.935], [9.417, 9.801, 14.624], [8.114, 6.452, 18.878], [6.568, 9.286, 12.564], [7.213, 8.177, 13.656]]}, "structure_after_r2SCAN": {"cell_angstrom": [10.5, 10.5, 28.0], "elements": "O Si O Si O O O Si Si Si Si O O O O O O O Si O O O O O O O O Si Si O O O Si Si Si Si O O O O O Si O Si Si O O Si O O O Si Si Si O O Si O O O O O O O O O O Si Si O O Si O O O O Hf O Hf O Hf O O O O O O O Hf O O O O Hf O Hf Hf Hf Hf Hf O O O O O O O O Hf Hf O O O O O O O O Hf Hf O O Hf O Hf O O Hf O Hf O Hf O O Hf O Hf O Hf Hf O Hf O O Be O Be O O Ta Ta O O Be O Be O Be O O O Be O", "tags": "1110001101110111100011001101110100101100111100011110000000010000010000011221121111111212211212212211222212111121112221121222222221121121221211221111111111111111111", "positions_angstrom": [[0.253, 4.081, 11.697], [5.951, 4.409, 13.012], [6.118, 2.915, 9.184], [8.991, 2.382, 6.352], [5.299, 9.043, 7.252], [9.316, 6.219, 5.266], [4.344, 1.193, 12.836], [8.517, 1.126, 11.651], [4.609, 7.704, 7.835], [1.934, 7.636, 12.018], [5.866, 4.321, 9.94], [1.449, 1.51, 12.469], [9.418, 9.768, 7.614], [9.422, 10.325, 11.316], [7.063, 5.38, 9.709], [5.601, 9.49, 11.162], [4.419, 4.99, 9.588], [3.86, 3.095, 8.14], [1.38, 1.75, 6.711], [6.755, 5.609, 5.259], [3.139, 8.37, 11.216], [4.778, 7.678, 9.404], [10.026, 8.776, 5.265], [5.055, 3.831, 6.0], [7.007, 5.61, 13.131], [8.13, 1.729, 10.23], [8.08, 2.36, 7.706], [4.719, 8.206, 10.903], [0.617, 5.099, 10.52], [0.818, 8.807, 12.218], [10.437, 7.407, 7.464], [3.18, 1.924, 10.591], [5.292, 5.45, 5.932], [2.692, 6.386, 6.283], [2.634, 0.909, 9.45], [8.342, 5.941, 8.892], [4.99, 7.643, 14.172], [9.755, 5.553, 9.686], [0.071, 2.704, 6.625], [8.96, 0.892, 5.648], [1.813, 4.437, 9.619], [3.025, 1.966, 12.254], [1.306, 6.401, 11.231], [0.345, 9.666, 10.906], [9.948, 10.167, 6.116], [8.339, 5.241, 7.451], [8.464, 3.611, 5.433], [7.22, 1.774, 8.903], [7.117, 0.73, 12.475], [0.537, 8.837, 16.224], [5.866, 3.909, 11.508], [4.161, 2.634, 6.618], [5.199, 0.071, 7.766], [8.218, 5.172, 5.832], [0.951, 0.298, 6.113], [2.693, 2.35, 5.946], [10.4, 7.28, 5.833], [2.547, 5.174, 7.377], [3.906, 0.121, 8.745], [10.402, 8.558, 9.817], [8.208, 7.57, 8.733], [5.4, 6.366, 7.299], [3.919, 6.022, 5.249], [6.625, 0.3, 8.474], [1.715, 1.569, 8.275], [1.54, 10.452, 10.194], [4.995, 1.237, 6.64], [9.597, 8.398, 8.464], [3.162, 4.442, 8.704], [3.12, 7.67, 7.177], [1.366, 6.71, 5.432], [6.421, 7.207, 13.367], [3.326, 4.18, 15.643], [2.201, 10.252, 21.958], [2.202, 6.754, 21.962], [10.069, 6.743, 13.888], [7.097, 3.14, 16.202], [2.199, 3.252, 21.958], [9.721, 1.658, 14.542], [0.42, 6.805, 18.33], [4.449, 1.625, 17.821], [3.093, 9.864, 17.986], [3.214, 3.358, 18.026], [5.813, 6.654, 18.292], [6.153, 5.066, 16.342], [4.606, 5.004, 19.948], [8.716, 5.589, 16.158], [9.856, 5.01, 19.947], [3.352, 8.503, 21.534], [5.672, 10.349, 18.326], [0.526, 3.176, 18.209], [9.859, 8.502, 19.949], [6.147, 3.023, 13.85], [3.348, 1.503, 21.531], [7.127, 1.505, 20.145], [4.399, 8.29, 17.875], [0.766, 10.252, 20.428], [6.017, 6.754, 20.433], [7.07, 10.242, 16.856], [9.85, 8.517, 17.85], [9.853, 1.509, 19.946], [1.881, 5.004, 20.144], [9.892, 10.256, 21.896], [9.89, 3.257, 21.898], [0.545, 10.298, 18.296], [9.894, 6.754, 21.904], [3.041, 9.24, 15.363], [2.711, 7.21, 13.41], [1.775, 3.181, 16.437], [9.83, 5.113, 17.833], [7.131, 5.006, 20.142], [3.417, 6.673, 17.455], [2.95, 1.401, 16.414], [8.37, 1.262, 16.129], [4.602, 1.504, 19.948], [7.453, 6.754, 21.961], [4.643, 10.255, 21.906], [7.341, 7.225, 14.801], [9.955, 4.914, 14.625], [8.598, 1.505, 21.53], [5.889, 1.434, 16.337], [4.643, 6.752, 21.902], [8.602, 8.503, 21.532], [1.886, 8.504, 20.142], [3.349, 5.002, 21.532], [7.45, 3.256, 21.959], [7.133, 8.503, 20.144], [6.013, 3.255, 20.432], [7.452, 10.253, 21.959], [9.65, 1.512, 17.867], [3.027, 3.41, 12.935], [6.014, 10.253, 20.433], [8.559, 3.405, 14.8], [0.628, 3.197, 14.547], [0.763, 3.254, 20.429], [8.522, 3.305, 17.673], [8.6, 5.005, 21.532], [1.877, 1.503, 20.142], [4.42, 4.953, 17.633], [0.765, 6.755, 20.432], [5.751, 3.217, 18.162], [9.073, 8.362, 14.299], [4.608, 8.51, 19.951], [4.64, 3.254, 21.9], [0.458, 2.678, 12.228], [0.493, 1.273, 16.237], [3.545, 8.193, 14.398], [5.969, 8.478, 16.603], [4.603, 5.154, 13.585], [1.897, 10.16, 16.544], [7.152, 6.785, 16.705], [5.26, 7.038, 11.964], [0.633, 4.959, 16.302], [5.755, 1.679, 13.007], [8.455, 8.643, 16.289], [4.185, 6.59, 13.164], [8.466, 10.304, 18.242], [3.544, 4.154, 14.102], [9.422, 2.114, 12.549], [9.503, 10.246, 14.119], [8.385, 6.899, 18.156], [6.684, 9.713, 12.138], [7.387, 8.498, 12.852]]}, "run_times": ["melt and quench of 2 cells with the learned potential PET-MAD, 64 runs (163 atoms): 3,108 to 7,064 s each on 4 vCPUs (AMD EPYC).", "r²SCAN relaxation, 128 runs (163 atoms): 104 to 1,560 s each on 16 vCPUs (AMD EPYC, Intel Xeon).", "HSE06 single point, 4 runs (163 atoms): 369 to 661 s each on 16 vCPUs (AMD EPYC, Intel Xeon)."]}